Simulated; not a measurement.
{"formula": "Ag2AlF5", "space_group": "Cmcm", "property": "elastic stiffness", "method": {"name": "r²SCAN, from the stresses under strains of about 1% with the atoms relaxed, at 0 K", "program": "dft", "known_error": "In our tests of r²SCAN on semiconductors and insulators without moments, the bulk modulus was typically 6% from the measured one (167 crystals), and the shear modulus 4%, mostly too high (57)."}, "notes": ["The constants are the independent ones, in Voigt's notation, with x along a and y in the plane of a and b.", "The remaining notes are on the crystal's structure and ground state.", "r²SCAN puts Cu's and Ag's filled d levels too high, so such a compound's gap is typically 1 to 2 eV too narrow, and can close."], "caution": "The crystal's structure or ground state is in some doubt; see the notes after the results.", "structure": {"cell": {"a": 3.657, "b": 12.526, "c": 9.961}, "sites": [["Ag", "8f", 0, 0.1293, 0.102], ["Al", "4c", 0, 0.85, 0.25], ["F", "4c", 0, 0.344, 0.25], ["F", "8f", 0, 0.0509, 0.6224], ["F", "8f", 0, 0.2523, 0.6213]], "relaxed_in": "r²SCAN", "starting_structure": "a calculated one from the Alexandria database"}, "values": {"bulk_modulus_GPa": null, "shear_modulus_GPa": null, "young_modulus_GPa": null, "poisson_ratio": null, "elastically_stable": false, "elastic_constants_GPa": {"C11": 117, "C12": 63.5, "C13": 23.4, "C22": 168, "C23": 42.2, "C33": 90.6, "C44": 15.3, "C55": 5.6, "C66": -17.1}, "density_g_per_cm3": 4.92}, "ground_state": {"method": "r²SCAN", "program": "dft", "energy_above_hull_meV_per_atom": 46, "magnetic_order": "none"}, "notes_on_the_results": {"notes": ["The crystal is mechanically unstable, and has no moduli: the strain ε₆ lowers its energy.", "The remaining notes are on the crystal's structure and ground state.", "The crystal lies 46 meV per atom above another structure of this formula, one from Alexandria in space group Immm."]}, "run_times": {"this_property": ["r²SCAN relaxation in a fixed cell for the elastic constants, 7 runs (16 atoms, 96 k-points): from 10 s (5 steps) to 28 s (6 steps) on 16 vCPUs, summing to 2.3 min."]}}